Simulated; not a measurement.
{"formula": "Cu2MgMn3O8", "space_group": "P4_332", "property": "band gap and magnetic moments under pressure", "method": {"name": "r²SCAN+U (U = 1.7 eV on Mn), from cells of slightly less and more volume with the shape and atoms relaxed, at 0 K", "program": "dft", "known_error": "In our tests of r²SCAN on nine mostly stiff crystals without moments, the gap's dE/d ln V was on average 1.0 eV from the measured one and its dE/dP 7 meV per GPa, though a soft crystal's error per GPa can be many times that, and those tests say nothing of a magnet's slopes."}, "notes": ["The remaining notes are on the crystal's structure and ground state.", "r²SCAN binds monovalent Cu in oxides too weakly against divalent Cu and the metal, by about 0.1 eV for each Cu atom in our test against measurement. So it makes Cu₂O unstable against CuO and Cu, though the real one is stable.", "r²SCAN+U can choose the wrong magnetic order, or give one to a crystal that really has none."], "caution": "The crystal's structure or ground state is in some doubt; see the notes after the results.", "structure": {"cell": {"a": 8.292}, "sites": [["Cu", "8c", 0.5041, 0.5041, 0.5041], ["Mg", "4a", 0.125, 0.125, 0.125], ["Mn", "12d", 0.125, 0.6218, 0.6282], ["O", "8c", 0.3647, 0.3647, 0.3647], ["O", "24e", 0.1027, 0.877, 0.1083]], "relaxed_in": "r²SCAN+U (U = 1.7 eV on Mn)", "starting_structure": "a calculated one from the Materials Project"}, "values": {"gap_slope_with_pressure_meV_per_GPa": 11.4, "gap_slope_with_log_volume_eV": -1.92, "least_direct_gap_slope_with_log_volume_eV": -1.93, "log_moment_slope_with_log_volume": 0.91, "hydrostatic_bulk_modulus_GPa": 168}, "ground_state": {"method": "r²SCAN+U", "program": "dft", "energy_above_hull_meV_per_atom": 4, "band_gap_eV": 0.17, "magnetic_order": "ferrimagnetic"}, "notes_on_the_results": {"notes": ["With 1% less and more volume (steps of 0.01 in ln V), and the shape and atoms relaxed, in the same magnetic order, the pressure changes by +1.72 and −1.64 GPa, which is a bulk modulus of 168 GPa.", "The r²SCAN+U gap changes by +20 meV when squeezed and by −18 meV when stretched, so dE/d ln V is −1.92 eV and dE/dP is 11.4 meV per GPa.", "The gap stays direct, so the least direct gap has nearly the same slope.", "The integral of the spin density's size, which is 0.83 μB per atom, changes by −0.92% when squeezed and by +0.90% when stretched, so d ln m/d ln V is 0.91. The net moment doesn't change.", "The remaining notes are on the crystal's structure and ground state.", "The crystal has moments on Cu, which has no U, and in our tests on such compounds so narrow a gap in r²SCAN+U was typically a seventh of HSE06's."]}, "run_times": {"this_property": ["r²SCAN+U relaxation in a fixed cell, 3 runs (56 atoms, 5×5×5 k-mesh, spin-polarised): from 88 s (3 steps) to 1.8 min (4 steps) on 16 vCPUs (AMD EPYC), summing to 5.0 min.", "r²SCAN+U single point with band energies, 3 runs (56 atoms, 5×5×5 k-mesh, bands at 22 k-points, spin-polarised): 64 s to 1.7 min each on 16 vCPUs (AMD EPYC), summing to 4.1 min.", "Together these used 2.4 vCPU-hours."]}}